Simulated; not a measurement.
{"formula": "CsHS3", "space_group": "P2_1", "property": "orbital make-up of the electronic states", "method": {"name": "r²SCAN+rVV10, with Löwdin's projections of the states", "program": "our DFT code", "known_error": "In our tests on 61 crystals, our DFT code and VASP agreed within 0.05 eV on a centre and 1 point on a share nine times in ten, but another choice of orbitals often changes a share by 10 to 60% of itself, and typically moves a centre by 0.1 eV, or by 0.3 for an early metal's d and 0.7 for a metal's p."}, "notes": ["Our DFT code projects the states on free atoms' orbitals, made orthogonal by Löwdin's method, and our own script averages over energy, so counts and shares are approximate.", "A shell's centre is the mean energy of the middle 80% of its filled states, over all its element's atoms, and its marks are the means around their 10% and 90% points. Its count includes its share of the bonds, so a formally empty shell has one too.", "Energies are from the valence-band top, and states are counted down to −12 eV, or −17 for Cs 5p and S 3p. A shell may have gaps between its marks, so its centre is a mean and needn't be a level. Weight in a distant band can pull a mark far out, and the centre too.", "The shares of the highest filled and the lowest empty state are means over any states that are degenerate with them. Those within 0.3 eV can differ, since a flatter band nearby can outweigh that state.", "The rest of the states lies in shells that aren't named, such as most elements' outer s, or in no orbital, as between the atoms. Most metals' empty p shells aren't projected on, so their neighbours' counts and shares take in part of that weight.", "The empty d shell of Cs isn't projected on, so the other atoms' shares take in part of that weight.", "These states are calculated without spin–orbit coupling, which would split Cs 5p.", "The remaining notes are on the crystal's structure and ground state.", "The gap in r²SCAN+rVV10 is typically 20 to 30% too narrow, by our tests."], "caution": "The crystal's structure or ground state is in some doubt; see the notes after the results.", "values": {"filled_shells": {"Cs 5p": {"electrons_per_atom": 6.0, "centre_eV": -8.04, "lower_mark_eV": -8.2, "upper_mark_eV": -7.6}, "H 1s": {"electrons_per_atom": 0.6, "centre_eV": -6.32, "lower_mark_eV": -10.4, "upper_mark_eV": -2.4}, "S 3p": {"electrons_per_atom": 4.4, "centre_eV": -3.29, "lower_mark_eV": -8.1, "upper_mark_eV": -0.6}}, "shares_within_0.3_eV_of_the_valence_band_top_percent": {"S 3p": 95, "H 1s": 1, "the rest": 4}, "shares_within_0.3_eV_of_the_conduction_band_bottom_percent": {"S 3p": 70, "H 1s": 1, "the rest": 29}, "shares_of_the_highest_filled_state_percent": {"S 3p": 96, "the rest": 4}, "shares_of_the_lowest_empty_state_percent": {"S 3p": 69, "H 1s": 1, "the rest": 30}}, "structure": {"cell": {"a": 4.771, "b": 8.258, "c": 7.565, "beta": 116.6}, "sites": [["Cs", "2a", 0.1551, 0, 0.2111], ["H", "2a", 0.3652, 0.4807, 0.2272], ["S", "2a", 0.0102, 0.8766, 0.6264], ["S", "2a", 0.205, 0.5713, 0.3101], ["S", "2a", 0.4025, 0.808, 0.8748]], "relaxed_in": "r²SCAN+rVV10", "starting_structure": "a calculated one from the Alexandria database"}, "ground_state": {"method": "r²SCAN+rVV10", "program": "our DFT code", "energy_above_hull_meV_per_atom": 29, "magnetic_order": "none"}, "notes_on_the_results": {"notes": ["The highest energy at which Cs 5p holds most of the states is −7.84 eV, and the next band begins 1.20 eV above that.", "The remaining notes are on the crystal's structure and ground state.", "The crystal's relaxation moved far from the starting structure."]}, "run_times": {"this_property": ["Our DFT code, r²SCAN+rVV10 single point with density of states (10 atoms, 72 k-points, 672-point k-mesh for the density of states): 30 s on 16 vCPUs (Intel Xeon)."]}}